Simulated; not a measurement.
{"material": "amorphous Ge₄₂Se₂₉Te₂₉", "nominal_atomic_percent": {"Ge": 42.0, "Se": 29.0, "Te": 29.0}, "how_its_cells_were_made": "A learned potential (a NEP) cooled 6 melts of about 100 atoms (starting temperature 1200 K) at 0.7 K/ps, under 0.3 GPa, and another, PET-MAD, annealed them. VASP, in r²SCAN+rVV10 without spin, then relaxed each glass's atoms and volume at 0 K. The melts were cooled under a load, which was chosen to bring six trial glasses near their measured densities. So fast a quench leaves more disorder than a real glass has, and the composition may really crystallise or unmix.", "cell": "Number 1 of 6. One cell's values scatter about the glass's.", "atoms_in_the_cell": {"Ge": 42, "Se": 29, "Te": 29}, "structure": {"method": "A learned potential's quench, last relaxed in r²SCAN+rVV10 by our DFT code.", "cubic_cell_side_angstrom": 14.341, "positions_angstrom": {"Ge": [[9.25, 11.9, 8.56], [5.36, 10.31, 5.64], [0.22, 3.62, 13.28], [13.7, 10.93, 7.58], [4.27, 2.97, 7.61], [12.66, 3.79, 2.92], [4.5, 2.31, 2.53], [8.84, 11.99, 5.99], [6.68, 11.69, 11.97], [12.02, 11.38, 3.9], [10.93, 4.51, 13.99], [4.0, 5.94, 11.83], [12.6, 4.49, 9.88], [12.14, 14.22, 6.27], [13.82, 2.02, 6.17], [9.65, 8.4, 4.06], [2.92, 10.79, 8.56], [4.89, 13.08, 0.33], [11.43, 1.04, 9.49], [13.99, 0.03, 13.64], [2.24, 10.22, 0.43], [5.31, 2.93, 5.33], [4.89, 9.61, 2.47], [3.82, 2.9, 13.38], [9.4, 7.22, 10.44], [8.02, 0.07, 13.29], [11.07, 0.74, 12.04], [4.75, 9.49, 12.78], [13.24, 7.85, 5.12], [0.31, 4.58, 6.38], [0.31, 7.85, 8.8], [11.87, 8.4, 1.57], [6.65, 2.57, 1.39], [8.56, 9.25, 14.0], [4.42, 13.73, 7.58], [7.65, 4.62, 8.53], [7.57, 7.82, 7.23], [13.03, 13.9, 2.72], [12.96, 11.15, 0.18], [2.44, 4.47, 10.5], [6.57, 6.4, 12.24], [0.31, 10.69, 11.12]], "Se": [[13.57, 9.48, 3.19], [9.75, 7.22, 8.08], [8.99, 1.99, 12.36], [3.05, 5.08, 13.93], [3.73, 8.34, 0.55], [0.73, 9.14, 6.64], [6.67, 10.99, 0.11], [11.07, 6.68, 3.29], [13.23, 6.03, 7.81], [13.72, 12.39, 5.54], [11.6, 13.15, 8.44], [6.21, 3.23, 13.48], [9.67, 9.81, 2.12], [4.77, 0.78, 4.3], [2.77, 1.14, 7.6], [0.21, 9.27, 14.08], [2.98, 11.26, 2.41], [13.1, 12.37, 12.24], [0.32, 5.33, 11.32], [7.65, 7.42, 4.86], [5.79, 14.07, 12.44], [12.19, 3.06, 12.39], [11.72, 0.22, 0.62], [3.99, 4.27, 3.79], [0.89, 12.23, 9.04], [5.93, 6.34, 8.02], [0.35, 12.8, 1.13], [4.48, 12.52, 9.58], [8.33, 5.1, 11.08]], "Te": [[13.35, 5.4, 0.72], [10.59, 2.45, 1.61], [7.55, 0.09, 1.53], [7.1, 11.41, 4.04], [12.45, 9.48, 9.59], [11.62, 3.59, 5.64], [4.0, 8.31, 4.75], [5.82, 2.92, 9.65], [3.06, 11.73, 12.77], [8.15, 4.4, 2.62], [10.05, 13.93, 4.68], [6.54, 10.13, 7.98], [6.81, 0.17, 6.86], [2.93, 1.2, 0.78], [11.56, 7.5, 11.79], [7.93, 3.11, 5.1], [0.1, 1.83, 3.15], [2.6, 1.96, 11.26], [3.28, 11.94, 6.02], [7.29, 6.91, 0.35], [7.91, 14.07, 9.35], [7.31, 8.68, 11.09], [10.71, 9.91, 5.92], [13.83, 2.11, 9.09], [2.67, 5.08, 7.94], [10.1, 2.6, 7.91], [9.35, 12.44, 12.21], [0.86, 6.14, 4.32], [2.95, 8.18, 11.14]]}}, "density": {"method": "The volume that VASP's r²SCAN+rVV10 gave after the learned potential's quench.", "known_error": "It was about 4% under the measured density in 32 chalcogenide glasses and films.", "g_per_cm3": 5.09}, "thermal_conductivity": {"method": "Calculated by the harmonic theory of Allen and Feldman, in r²SCAN+rVV10 without spin, by our plane-wave PAW DFT code. That relaxed the cell's atoms again at its volume, to 0.003 eV/Å, and found its force constants by perturbation theory, at 300 eV and Γ. They were interpolated to 4×4×4 wavevectors, with the long-ranged forces of the Born charges. A mode's diffusivity sums its couplings to the others by the heat flux, and we gave that sum's delta function a Gaussian's standard deviation of 0.35 meV, which is four spacings of the lower half of the modes. The modes have Bose–Einstein statistics, and the structure is frozen at every temperature. Anharmonicity, the long free paths of sound waves, any electrons' heat and a film's interfaces are left out.", "known_error": "It usually reads low, and it failed its check on changes. For about 35 chalcogenide glasses and films at room temperature, it gave a median of about 0.75 of the measured value, and 0.6 to 1.15 for eight in ten. Most bulk selenides read about 0.7, as did Ge₂Sb₂Te₅, the best-measured film, while one laboratory's films and two Te-rich glasses mostly read high. It followed the changes among bulk Ge–Ga–Se glasses, but among like tellurides it did worse than assuming none. Other temperatures are unchecked, and many such glasses soften or crystallise below 600 K.", "at_300_k_w_per_m_k": 0.161, "along_x_y_and_z_at_300_k_w_per_m_k": [0.157, 0.155, 0.17], "by_temperature_w_per_m_k": {"100 K": 0.147, "150 K": 0.155, "200 K": 0.158, "250 K": 0.16, "300 K": 0.161, "400 K": 0.162, "500 K": 0.162, "600 K": 0.162}}, "dielectric_response": {"method": "Perturbation theory in r²SCAN+rVV10 by our DFT code, on one shifted k-point, with the ions' part from the harmonic modes at Γ. One soft mode can dominate that part in a cell.", "known_error": "These weren't checked against measurements, and defect levels in a quenched cell's gap can inflate them. In 99 chalcogenide cells the electronic constant was a median 6% above that of a method in VASP, and the static one 9%. In this cell, the program warned that the k-points may be too few for this response.", "electronic_dielectric_constant": 17.3, "static_dielectric_constant": 32.9, "mean_born_charges_e": {"Ge": 2.27, "Se": -2.02, "Te": -1.27}}, "run_times": ["r²SCAN+rVV10 relaxation, perturbation theory with a field and Allen–Feldman sums in our DFT code (100 atoms): 991 s on 16 vCPUs (AMD EPYC)."]}